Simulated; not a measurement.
{"material": "amorphous SiO₂/largely crystalline HfO₂ with an oxide layer of 50% Ga and 50% Ta", "family": "dipole layers between amorphous silica and largely crystalline hafnia", "design": {"dopant": "Ta", "codopant": "Ga", "share": 50}, "added_cations_1e14_per_cm2": {"Ga": 3.63, "Ta": 3.63}, "method": "Learned potentials made this structure. NEP89 quenched the two films, and PET-MAD relaxed them, and then, with every mass set to 25 u, melted the middle of the stack at 5000 K, held it at 3200 K for 4.5 ps, cooled it to 1400 K in 9 ps and then to 100 K, and relaxed it. r²SCAN at 500 eV (PAW, Γ point, dipole correction) then relaxed it for up to 12 steps, towards 0.12 eV/Å. Atoms tagged 0 stayed where the potentials put them, and those tagged 2 moved as one body. The undoped stacks' and crystalline oxides' values were calculated beforehand in the DFT code, with the same PAW files. A threshold shift is the vacuum step of a blank, which is the same stack with a layer of HfO₂, less this stack's.", "check_against_measurements": "This method missed its check: for six elements, differences between mean shifts were 0.32 V off, where 0.25 was allowed and predicting no change gives 0.44. That supports a large change's direction, and not its size. The other quantities are unchecked. No measured shift was compared for Ga.", "limits": "There is no silicon channel, gate metal or fixed charge, and the layer was put at the interface by hand. The potentials have no explicit long-range electrostatics. PET-MAD's energies favour large dipoles more than r²SCAN's do, so it probably exaggerates differences between layers. The slab's free faces can set its gap. The melt's height is fixed by an assumed volume for each oxide, which the added thickness mostly repeats.", "note": "This is one small glass. Its step scatters from glass to glass by 0.6 to 1.2 V, depending on the layer, so only the mean of many is a prediction. A state's shares are as the DFT code divides it among the atoms, and another division would give other shares.", "zero_of_the_shifts": "The blank only adds HfO₂ to HfO₂, which should shift nothing, yet its vacuum step lies 0.26 ± 0.05 V from that of the stack with no layer, for an unknown cause. So the zero of these shifts is unsure by about that much, and those from the blank were mostly more negative than the measured ones.", "threshold_shift_of_all_cells_V": {"mean": 0.022, "standard_error": 0.058, "cells": 127, "mean_from_the_stack_with_no_layer": 0.29}, "r2SCAN": {"vacuum_step_hafnia_less_silica_eV": -1.839, "slab_gap_eV": 3.812, "highest_filled_state_shares": {"O": 0.94, "Si": 0.04, "Hf": 0.0, "Ga": 0.02, "Ta": 0.0}, "lowest_empty_state_shares": {"O": 0.4, "Si": 0.0, "Hf": 0.31, "Ga": 0.02, "Ta": 0.27}, "threshold_shift_V": 0.315, "largest_force_left_eV_per_angstrom": 0.069, "dopants": {"Ga": {"effective_coordination_number": 4.44, "oxygen_bond_angstrom": 1.9, "share_of_its_oxygens_on_Si": 0.41, "share_of_its_oxygens_on_Hf": 0.65}, "Ta": {"effective_coordination_number": 4.45, "oxygen_bond_angstrom": 1.898, "share_of_its_oxygens_on_Si": 0.06, "share_of_its_oxygens_on_Hf": 0.78}}, "Si_O_Si_bridges": 43, "oxygens_on_one_Si": 10, "O_O_bonds": 0}, "structure_from_the_learned_potentials": {"cell_angstrom": [10.5, 10.5, 29.0], "elements": "O Si Si O O O Si O O O O Si O Si Si O Si Si O O O Si Si O O O O O O O O O Si O O O Si Si O O O Si O O O O Si O Si O Si O O O O Si O O Si Si O O Si Si O O Si O Si O O O Hf O O Hf O O Hf O O O Hf Hf Hf O O Hf O O Hf O O Hf O O O Hf O O O O O O Hf Hf O O O O O O O O O O O Hf Hf O O O O O O Hf Hf O O Hf O O Hf Hf Hf O O O O Hf O Hf Hf Hf O Ga Ta O O O O O O O Ta Ta Ga O O Ga O Ga O O O O O Ta", "tags": "110111100111101011111011101101111001010000000011000001100111110010010000122122112221122122111222111111122111211212221221112122122211222221111221111111111111111111111111", "positions_angstrom": [[1.531, 2.503, 9.417], [1.618, 7.912, 9.272], [0.545, 3.571, 8.754], [1.662, 0.708, 11.328], [10.444, 4.572, 9.849], [7.383, 5.157, 12.871], [4.834, 2.078, 11.481], [4.433, 6.752, 5.167], [5.133, 9.379, 5.663], [10.052, 9.682, 10.47], [4.821, 5.475, 9.341], [9.941, 6.011, 10.381], [9.954, 1.366, 13.269], [8.955, 9.348, 6.804], [1.825, 8.166, 16.333], [5.259, 4.156, 5.223], [8.95, 4.76, 12.803], [0.994, 9.735, 11.254], [9.921, 4.491, 14.089], [5.428, 1.685, 10.013], [5.089, 5.765, 11.993], [8.358, 6.497, 8.057], [5.092, 9.661, 11.998], [5.746, 3.167, 12.23], [3.378, 2.774, 11.285], [4.256, 7.725, 7.604], [8.588, 6.45, 9.635], [9.726, 5.903, 11.957], [6.817, 6.023, 7.981], [4.594, 0.708, 12.309], [4.044, 8.547, 12.43], [0.754, 9.22, 12.743], [5.928, 0.266, 9.4], [9.848, 2.943, 7.78], [9.446, 10.3, 8.018], [6.421, 9.54, 12.979], [4.066, 5.213, 5.601], [1.918, 2.243, 10.969], [5.896, 3.523, 7.633], [5.955, 1.586, 5.708], [10.474, 4.151, 5.49], [6.244, 3.152, 6.087], [1.408, 8.662, 7.84], [2.59, 8.597, 5.6], [10.284, 9.016, 5.878], [8.441, 7.936, 7.377], [6.222, 4.674, 11.766], [9.53, 1.578, 10.373], [6.064, 0.06, 6.321], [7.864, 3.404, 5.901], [1.165, 8.214, 6.307], [2.559, 4.74, 5.153], [1.379, 4.453, 7.656], [7.531, 0.117, 9.59], [1.427, 4.228, 15.569], [1.242, 4.994, 6.105], [0.971, 6.608, 6.136], [2.561, 6.625, 9.213], [9.838, 2.185, 11.856], [9.139, 0.174, 9.581], [5.347, 9.6, 10.373], [6.773, 4.388, 10.193], [9.262, 3.897, 6.565], [3.867, 6.323, 8.394], [2.101, 8.988, 10.342], [5.434, 0.229, 7.821], [4.122, 8.143, 6.006], [0.35, 7.23, 9.949], [6.134, 4.733, 8.694], [9.126, 5.378, 7.207], [7.634, 10.082, 6.164], [3.843, 5.244, 7.2], [3.036, 0.707, 15.922], [5.523, 7.698, 22.03], [5.522, 10.422, 21.836], [6.841, 2.179, 18.614], [9.022, 7.698, 22.028], [7.274, 5.212, 23.791], [10.199, 5.11, 16.256], [5.048, 4.762, 15.301], [9.025, 10.421, 21.837], [0.272, 2.771, 23.841], [9.022, 3.919, 23.418], [9.015, 5.174, 19.65], [3.169, 5.284, 15.791], [3.772, 5.212, 23.792], [9.021, 2.447, 22.028], [0.135, 7.728, 18.632], [3.772, 8.02, 23.843], [7.272, 2.77, 23.847], [9.032, 10.379, 19.719], [7.19, 9.258, 19.748], [10.45, 4.566, 18.226], [9.024, 9.168, 23.42], [0.273, 8.02, 23.843], [0.273, 10.463, 23.794], [9.99, 10.274, 15.555], [1.976, 5.036, 19.597], [2.046, 3.049, 19.456], [8.495, 1.074, 17.958], [7.282, 6.403, 20.17], [7.505, 3.903, 19.518], [3.394, 9.032, 19.787], [0.272, 5.213, 23.792], [2.023, 3.918, 23.418], [7.336, 7.948, 18.178], [6.188, 5.868, 17.787], [1.996, 9.352, 15.25], [7.272, 10.461, 23.794], [3.668, 1.086, 20.17], [5.127, 3.287, 19.238], [9.024, 5.172, 21.834], [9.717, 2.694, 15.846], [2.023, 10.421, 21.837], [5.523, 5.172, 21.835], [5.523, 2.447, 22.031], [7.377, 1.202, 20.255], [5.523, 3.919, 23.418], [7.272, 6.583, 22.318], [3.909, 6.116, 20.08], [1.698, 1.422, 14.581], [0.208, 6.206, 20.238], [2.023, 2.447, 22.029], [5.306, 8.277, 18.476], [3.773, 2.771, 23.844], [3.772, 1.332, 22.32], [5.701, 5.167, 19.718], [7.273, 8.02, 23.845], [2.022, 5.172, 21.835], [2.023, 9.168, 23.419], [0.195, 1.07, 20.14], [2.473, 0.844, 17.88], [0.272, 6.582, 22.317], [5.524, 9.169, 23.42], [0.271, 1.332, 22.318], [2.022, 7.699, 22.027], [3.772, 10.462, 23.795], [4.646, 10.2, 15.462], [0.602, 7.0, 16.302], [1.866, 10.41, 19.667], [3.726, 2.497, 16.485], [7.272, 1.333, 22.32], [3.772, 6.583, 22.317], [5.234, 10.001, 19.728], [5.349, 0.881, 18.266], [0.639, 10.361, 14.104], [6.621, 4.867, 16.246], [3.256, 4.569, 17.952], [7.283, 0.604, 15.147], [1.947, 6.773, 18.665], [3.017, 6.175, 14.123], [9.125, 9.044, 18.185], [8.77, 3.346, 12.034], [0.292, 9.055, 20.084], [6.158, 9.279, 14.879], [8.793, 1.048, 16.058], [0.491, 2.882, 14.419], [3.224, 7.3, 16.61], [8.916, 6.556, 18.186], [3.609, 7.566, 18.599], [0.81, 2.99, 11.92], [4.409, 6.933, 13.206], [1.472, 9.009, 17.713], [8.259, 5.537, 15.731], [5.556, 7.547, 14.593], [7.021, 3.16, 16.79], [7.196, 8.677, 16.363], [3.509, 2.529, 18.414]]}, "structure_after_r2SCAN": {"cell_angstrom": [10.5, 10.5, 29.0], "elements": "O Si Si O O O Si O O O O Si O Si Si O Si Si O O O Si Si O O O O O O O O O Si O O O Si Si O O O Si O O O O Si O Si O Si O O O O Si O O Si Si O O Si Si O O Si O Si O O O Hf O O Hf O O Hf O O O Hf Hf Hf O O Hf O O Hf O O Hf O O O Hf O O O O O O Hf Hf O O O O O O O O O O O Hf Hf O O O O O O Hf Hf O O Hf O O Hf Hf Hf O O O O Hf O Hf Hf Hf O Ga Ta O O O O O O O Ta Ta Ga O O Ga O Ga O O O O O Ta", "tags": "110111100111101011111011101101111001010000000011000001100111110010010000122122112221122122111222111111122111211212221221112122122211222221111221111111111111111111111111", "positions_angstrom": [[1.512, 2.513, 9.478], [1.607, 7.905, 9.267], [0.545, 3.571, 8.754], [1.493, 0.669, 11.38], [10.451, 4.574, 9.858], [7.236, 5.08, 12.802], [4.758, 1.884, 11.524], [4.433, 6.752, 5.167], [5.133, 9.379, 5.663], [9.936, 9.635, 10.467], [4.84, 5.508, 9.338], [9.929, 6.004, 10.392], [9.716, 1.297, 13.191], [8.955, 9.348, 6.804], [1.472, 7.83, 16.25], [5.259, 4.156, 5.223], [8.81, 4.719, 12.729], [0.885, 9.679, 11.224], [9.73, 4.369, 14.028], [5.297, 1.55, 10.031], [4.854, 5.434, 11.948], [8.358, 6.497, 8.057], [4.968, 9.41, 11.896], [5.747, 2.945, 12.223], [3.307, 2.614, 11.429], [4.256, 7.725, 7.604], [8.59, 6.447, 9.632], [9.624, 5.882, 11.958], [6.817, 6.023, 7.981], [4.539, 0.469, 12.289], [3.874, 8.306, 12.256], [0.627, 9.07, 12.675], [5.866, 0.175, 9.395], [9.848, 2.943, 7.78], [9.446, 10.3, 8.018], [6.274, 9.152, 12.872], [4.066, 5.213, 5.601], [1.831, 2.19, 11.034], [5.896, 3.523, 7.633], [5.955, 1.586, 5.708], [10.474, 4.151, 5.49], [6.244, 3.152, 6.087], [1.408, 8.662, 7.84], [2.59, 8.597, 5.6], [10.284, 9.016, 5.878], [8.441, 7.936, 7.377], [6.106, 4.486, 11.73], [9.478, 1.555, 10.304], [6.064, 0.06, 6.321], [7.864, 3.404, 5.901], [1.165, 8.214, 6.307], [2.559, 4.74, 5.153], [1.379, 4.453, 7.656], [7.47, 0.066, 9.596], [1.164, 3.942, 15.514], [1.242, 4.994, 6.105], [0.971, 6.608, 6.136], [2.56, 6.627, 9.214], [9.713, 2.151, 11.792], [9.071, 0.143, 9.559], [5.285, 9.447, 10.287], [6.714, 4.287, 10.178], [9.262, 3.897, 6.565], [3.867, 6.323, 8.394], [2.043, 9.038, 10.3], [5.434, 0.229, 7.821], [4.122, 8.143, 6.006], [0.366, 7.218, 10.002], [6.134, 4.733, 8.694], [9.126, 5.378, 7.207], [7.634, 10.082, 6.164], [3.843, 5.244, 7.2], [2.81, 0.344, 15.762], [5.149, 7.171, 21.849], [5.148, 9.895, 21.655], [6.5, 1.669, 18.445], [8.648, 7.171, 21.847], [6.9, 4.685, 23.61], [9.829, 4.756, 16.161], [4.694, 4.35, 15.1], [8.651, 9.894, 21.656], [-0.102, 2.244, 23.66], [8.648, 3.392, 23.237], [8.653, 4.667, 19.487], [2.87, 5.033, 15.6], [3.398, 4.686, 23.61], [8.647, 1.92, 21.847], [-0.208, 7.242, 18.508], [3.398, 7.494, 23.662], [6.898, 2.243, 23.666], [8.684, 9.874, 19.536], [6.853, 8.738, 19.574], [10.221, 4.112, 18.153], [8.65, 8.641, 23.239], [-0.101, 7.493, 23.662], [-0.101, 9.936, 23.613], [9.683, 10.107, 15.435], [1.542, 4.506, 19.372], [1.709, 2.534, 19.307], [8.204, 0.634, 17.792], [6.926, 5.883, 19.967], [7.179, 3.392, 19.3], [3.054, 8.564, 19.627], [-0.102, 4.686, 23.61], [1.649, 3.391, 23.237], [6.997, 7.418, 18.011], [5.833, 5.313, 17.6], [1.655, 9.049, 15.212], [6.898, 9.934, 23.613], [3.323, 0.59, 19.994], [4.817, 2.754, 19.147], [8.65, 4.645, 21.653], [9.412, 2.525, 15.735], [1.649, 9.894, 21.656], [5.149, 4.645, 21.654], [5.149, 1.92, 21.85], [6.995, 0.671, 20.071], [5.149, 3.392, 23.237], [6.898, 6.056, 22.137], [3.573, 5.671, 19.939], [1.455, 1.169, 14.514], [-0.184, 5.755, 20.082], [1.649, 1.92, 21.848], [4.976, 7.742, 18.341], [3.399, 2.244, 23.663], [3.398, 0.805, 22.138], [5.302, 4.666, 19.526], [6.899, 7.493, 23.664], [1.648, 4.645, 21.654], [1.649, 8.641, 23.238], [-0.163, 0.584, 19.955], [2.168, 0.4, 17.687], [-0.102, 6.055, 22.136], [5.15, 8.642, 23.239], [-0.103, 0.805, 22.137], [1.648, 7.172, 21.846], [3.398, 9.935, 23.614], [4.381, 9.79, 15.281], [0.248, 6.682, 16.193], [1.513, 9.93, 19.464], [3.539, 2.066, 16.391], [6.898, 0.806, 22.139], [3.398, 6.056, 22.136], [4.912, 9.494, 19.557], [5.014, 0.368, 18.095], [0.384, 10.147, 14.054], [6.266, 4.333, 16.055], [2.986, 4.104, 17.864], [6.986, 0.245, 15.027], [1.6, 6.284, 18.49], [2.692, 5.889, 13.934], [8.771, 8.516, 18.038], [8.673, 3.341, 11.895], [-0.076, 8.58, 19.946], [5.909, 8.878, 14.752], [8.451, 0.856, 15.906], [0.269, 2.665, 14.328], [2.879, 6.972, 16.482], [8.604, 6.002, 17.954], [3.261, 7.073, 18.504], [0.702, 2.93, 11.976], [4.11, 6.661, 13.038], [1.117, 8.606, 17.665], [7.874, 5.082, 15.603], [5.215, 7.185, 14.465], [6.718, 2.61, 16.579], [6.897, 8.218, 16.23], [3.201, 2.054, 18.289]]}, "run_times": ["melt and quench of 2 cells with the learned potential PET-MAD, 64 runs (168 atoms): 1,980 to 5,431 s each on 4 vCPUs (AMD EPYC, Intel Xeon).", "r²SCAN relaxation, 128 runs (168 atoms): 87 to 1,129 s each on 16 vCPUs (AMD EPYC, Intel Xeon).", "HSE06 single point, 4 runs (168 atoms): 411 to 964 s each on 16 vCPUs (AMD EPYC, Intel Xeon)."]}